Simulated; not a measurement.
{"formula": "K2PuNb3O12", "space_group": "R-3m", "property": "orbital make-up of the electronic states", "method": {"name": "r²SCAN+U (U = 1 eV on Pu), with Löwdin's projections of the states", "program": "dft", "known_error": "We haven't tested it with a U on an f shell, and without a U another choice of orbitals often changes a share by 10 to 60% of itself, and typically moves a centre by 0.1 eV, or by 0.3 for an early metal's d and 0.7 for a metal's p."}, "notes": ["The DFT code projects the states on free atoms' orbitals, made orthogonal by Löwdin's method, and our own script averages over energy, so counts and shares are approximate.", "A shell's centre is the mean energy of the middle 80% of its filled states, over all its element's atoms, and its marks are the means around their 10% and 90% points. Its count includes its share of the bonds, so a formally empty shell has one too.", "What a shell has below the lowest energy that is counted, as in the 2s bands of N, O and F, is left out, so its count can be short.", "Energies are from the valence-band top, and states are counted down to −12 eV, or −17 for K 3p. A shell may have gaps between its marks, so its centre is a mean and needn't be a level. Weight in a distant band can pull a mark far out, and the centre too.", "The U lowers the filled states of the shell that it acts on and raises the empty ones, so these figures depend on its size.", "In reality the 5f states of Pu are much changed by spin–orbit coupling and by correlation, which are left out, so their figures are only a rough guide.", "The shares of the highest filled and the lowest empty state are means over any states that are degenerate with them. Those within 0.3 eV can differ, since a flatter band nearby can outweigh that state.", "The rest of the states lies in shells that aren't named, such as most elements' outer s, or in no orbital, as between the atoms. Most metals' empty p shells aren't projected on, so their neighbours' counts and shares take in part of that weight.", "The d shell of Pu is wide enough to take in part of the neighbours' states, so its weight in the filled states can be too high.", "The remaining notes are on the crystal's structure and ground state.", "r²SCAN+U can choose the wrong magnetic order, or give one to a crystal that really has none."], "caution": "The crystal's structure or ground state is in some doubt; see the notes after the results.", "values": {"filled_shells": {"K 3p": {"electrons_per_atom": 6.0, "centre_eV": -12.29, "lower_mark_eV": -12.4, "upper_mark_eV": -12.3}, "Pu 6d": {"electrons_per_atom": 1.6, "centre_eV": -3.52, "lower_mark_eV": -4.7, "upper_mark_eV": -1.7}, "Pu 5f": {"electrons_per_atom": 4.7, "centre_eV": -2.14, "lower_mark_eV": -3.6, "upper_mark_eV": -0.9}, "Nb 4d": {"electrons_per_atom": 2.5, "centre_eV": -3.47, "lower_mark_eV": -4.9, "upper_mark_eV": -1.5}, "O 2p": {"electrons_per_atom": 4.7, "centre_eV": -2.13, "lower_mark_eV": -4.3, "upper_mark_eV": -0.4}}, "shares_within_0.3_eV_of_the_valence_band_top_percent": {"O 2p": 93, "Pu 5f": 3, "Nb 4d": 1, "the rest": 3}, "shares_within_0.3_eV_of_the_conduction_band_bottom_percent": {"Pu 5f": 73, "O 2p": 19, "Nb 4d": 6, "the rest": 2}, "shares_of_the_highest_filled_state_percent": {"O 2p": 92, "Pu 5f": 4, "Nb 4d": 1, "the rest": 4}, "shares_of_the_lowest_empty_state_percent": {"Pu 5f": 72, "Nb 4d": 20, "O 2p": 6, "the rest": 1}}, "structure": {"cell": {"a": 7.367, "c": 18.683}, "sites": [["K", "6c", 0, 0, 0.3996], ["Pu", "3a", 0, 0, 0], ["Nb", "9d", 0.5, 0, 0.5], ["O", "18h", 0.1262, 0.8738, 0.1856], ["O", "18h", 0.1277, 0.8723, 0.9386]], "relaxed_in": "r²SCAN+U (U = 1 eV on Pu)", "starting_structure": "a calculated one from the Alexandria database"}, "ground_state": {"method": "r²SCAN+U", "program": "dft", "energy_above_hull_meV_per_atom": 110, "magnetic_order": "antiferromagnetic"}, "notes_on_the_results": {"notes": ["The highest energy at which K 3p holds most of the states is −12.25 eV, and the next band begins 7.05 eV above that.", "The remaining notes are on the crystal's structure and ground state.", "The ground state's moments on plutonium are the spins alone, without the orbital moments that spin–orbit coupling brings. The real moments on plutonium, and their order, may be quite different, or they may vanish.", "The electrons with a U may settle in several states, and this is the lowest that a search found in this cell."]}, "run_times": {"this_property": ["r²SCAN+U single point with density of states (36 atoms, 4×4×4 k-mesh, 9×9×9 k-mesh for the density of states, spin-polarised): 61 s on 16 vCPUs (AMD EPYC)."]}}